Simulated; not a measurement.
{"formula": "Rb2AgInF6", "space_group": "Fm-3m", "property": "Bader charges", "method": {"name": "r²SCAN, with Bader's analysis of the density", "program": "our DFT code", "known_error": "In our tests on over 100 crystals, our DFT code's and VASP's mean charges of an element differed by 0.01 e in the median, and by about 0.3 e at most, in perchlorates, where our DFT code's match a calculation with all the electrons."}, "notes": ["A Bader charge is not an oxidation state: in a salt it's usually smaller, and in an alloy it also counts how the atoms share the space.", "Our own script averages the atoms' charges, and gives any maximum of the density on a bond between two like atoms of a non-metal or metalloid to those atoms.", "The remaining notes are on the crystal's structure and ground state.", "r²SCAN puts Cu's and Ag's filled d levels too high, so such a compound's gap is typically 1 to 2 eV too narrow, and can close."], "structure": {"cell": {"a": 8.918}, "sites": [["Rb", "8c", 0.25, 0.25, 0.25], ["Ag", "4a", 0, 0, 0], ["In", "4b", 0.5, 0.5, 0.5], ["F", "24e", 0.2675, 0, 0]], "relaxed_in": "r²SCAN", "starting_structure": "a calculated one from the Materials Project"}, "values": {"mean_charges_e": {"Rb": 0.92, "Ag": 0.81, "In": 2.16, "F": -0.8}, "mean_basin_volumes_Å3": {"Rb": 26.5, "Ag": 18.4, "In": 10.9, "F": 15.8}}, "ground_state": {"method": "r²SCAN", "program": "our DFT code", "energy_above_hull_meV_per_atom": 0, "magnetic_order": "none"}, "run_times": {"this_property": ["Our DFT code, r²SCAN single point with Bader charges (10 atoms, 6×6×6 k-mesh): 9 s on 4 vCPUs (Intel Xeon)."]}}